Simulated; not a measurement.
{"formula": "AgNiO2", "space_group": "P6_3/mmc", "property": "surface energy and work function", "of": {"face": "(1 0 -1 1)", "termination": "half a plane of Ni, with O at 0.61 Å beneath it as cut"}, "method": {"name": "r²SCAN on a slab", "program": "dft", "known_error": "In our r²SCAN tests on four faces of Fe and Ni, work functions were 0.25 to 1.0 eV too low, and Fe's mean surface energy matched measurement; other magnets' are untested."}, "notes": ["The slab was started in the crystal's magnetic order, and no other was tried at the face.", "The surface stress is rough: in our test on one face of a metal, it went from 0.8 to 1.9 N/m with the mesh and the thickness.", "The moments are sizes, for each element's outermost atoms, however deep those lie. Each is within a sphere whose radius is about 0.4 of its atom's shortest bond, so a change in that bond at the face changes the value by that alone.", "The cut leaves half of one plane on each side, and a face that ends in a whole plane can have very different values.", "The cut breaks 13.7 Ni–O (1.95 Å) and 11.0 Ag–Ag (2.92 Å) bonds per nm², for the two new faces together.", "The slab's atoms weren't shaken in DFT, so any distortion that orders the orbitals at the face may have been missed. In our tests with a U on six faces whose ions have a choice of orbitals, shaking lowered two surface energies, by 12 and 23%.", "The slab is bare and stoichiometric. A learned potential (PET-OMat) chose its cut and starting positions, from which r²SCAN relaxed it. A reconstruction may have been missed, and no other thickness was tried.", "The remaining notes are on the crystal's structure and ground state.", "Without a U, r²SCAN can turn an insulating oxide or halide with moments into a metal.", "r²SCAN can give a metal moments that are too large, or that the real one lacks, and can choose the wrong order."], "caution": "Some of these results are doubtful; see the notes after them.", "values": {"surface_energy_J_per_m2": 1.07, "work_function_eV": 4.93, "tensile_surface_stress_averaged_over_directions_N_per_m": 1.3, "outer_atoms_move_out_from_slab_middle_A": {"Ni": -0.4}, "moment_within_spheres_of_topmost_atoms_μB": {"Ni": 1.34}, "their_moment_within_spheres_in_the_crystal_μB": {"Ni": 0.98}}, "structure": {"cell": {"a": 2.924, "c": 12.223}, "sites": [["Ag", "2c", "1/3", "2/3", 0.25], ["Ni", "2a", 0, 0, 0], ["O", "4f", "1/3", "2/3", 0.0797]], "relaxed_in": "r²SCAN", "starting_structure": "a calculated one from the Materials Project", "slab": {"atoms": 80, "thickness_A": 12.4, "surface_cell": {"a": 5.85, "b": 12.57, "gamma": 83.3}}}, "ground_state": {"method": "r²SCAN", "program": "dft", "energy_above_hull_meV_per_atom": 0, "magnetic_order": "ferromagnetic"}, "notes_on_the_results": {"notes": ["In r²SCAN+U (U = 2.4 eV on Ni) the crystal is a metal. Here it's relaxed and cut without the U, which our slabs keep only for closed shells, or for magnets with a clear gap. The slab's d or f electrons may still have settled in other orbitals than the crystal's, which isn't checked directly.", "Another cut of this face gives 1.0 J/m², as the mean of its two sides.", "The remaining notes are on the crystal's structure and ground state.", "The Ni ions lie on a symmetry axis and, by a rough count from the net moment, may have their d level partly filled, and no run started from a Jahn–Teller distortion that alternates from ion to ion. So r²SCAN could have missed a gap that needs such a distortion, or an order of the orbitals or charges."]}, "run_times": {"this_property": ["The learned potential PET-OMat, first guess at the structure, which DFT may not use (8 atoms): 10 s on 4 vCPUs (Intel Xeon).", "The learned potential PET-OMat, screening and relaxations of candidate slabs, 3 runs (at most 96 atoms): from 40 s (1 face) to 4.0 min (13 faces) on 16 vCPUs (AMD EPYC), summing to 6.4 min.", "r²SCAN relaxation in a fixed cell, 5 runs (spin-polarised, cell with vacuum): from 35 s (16 atoms, 104 k-points, 7 steps) to 8.8 min (80 atoms, 21 k-points, 10 steps) on 16 vCPUs (AMD EPYC), summing to 14 min.", "r²SCAN single point, 9 runs (spin-polarised): from 49 s (16 atoms, 209 k-points, cell with vacuum) to 5.8 min (80 atoms, 50 k-points, cell with vacuum) on 16 vCPUs, summing to 17 min.", "Together these used 9.9 vCPU-hours.", "These runs were for 5 cuts of its faces together."]}}